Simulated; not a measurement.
{"formula": "CaIrZnGe", "space_group": "R3m", "property": "relaxed structure and formation energy", "method": {"name": "r²SCAN", "program": "dft", "known_error": "On alloys and other crystals with few anions or none in our tests, it missed measured formation enthalpies by 0.05 eV per atom and volumes by 1.5% on average. Its competing phases and elements may have used any of our builds. Put on one zero, their energies agreed within 0.13 meV per atom in nine of ten, but about one magnetic run in fifty ended in another state."}, "notes": ["A learned potential took the relaxation's first steps, and DFT finished it. No distortion of lower symmetry was looked for, except any that an order of spins or orbitals brings, so the crystal may be unstable against one.", "The values with spin–orbit coupling rest on a further run, with no atom moved. All the others leave it out.", "The hull is built from a list of measured and predicted phases of these elements, in the same method. Most of those were relaxed by a learned potential and then loosely by DFT, which in a few left the potential's cell as it was.", "In our tests the cohesive energies of 22 transition metals missed by 0.4 eV per atom on average, and a compound carries its elements' errors in proportion.", "The states at the Fermi level are averaged over about 0.1 eV.", "The formation energy is relative to fcc Ca, fcc Ir, hcp Zn and diamond Ge.", "Our list of phases has no other structure of this formula, so none was compared."], "values": {"formation_energy_eV_per_atom": -0.503, "energy_above_hull_meV_per_atom": 114, "cohesive_energy_eV_per_atom": 4.14, "band_gap_eV": 0.0, "states_at_fermi_level_per_eV_per_atom": 0.36, "unenhanced_sommerfeld_coefficient_mJ_per_K2_per_mol_of_atoms": 0.85, "density_g_per_cm3": 7.62, "volume_Å3_per_atom": 20.18, "magnetic_order": "none", "formation_energy_with_spin_orbit_eV_per_atom": -0.495, "band_gap_with_spin_orbit_eV": 0.0, "states_at_fermi_level_with_spin_orbit_per_eV_per_atom": 0.36, "dimensions_of_bonding": 3, "is_polar": true, "nearest_neighbours_Å": {"Ir–Ge": 2.47, "Ir–Zn": 2.61, "Ca–Ir": 2.97}, "neighbours": {"Ca": "4 Ir (1 at 2.97 and 3 at 3.30 Å), 3 Ge at 3.09 Å and 4 Zn (1 at 3.10 and 3 at 3.21 Å)", "Ir": "3 Ge at 2.47 Å, 3 Zn at 2.61 Å and 4 Ca (1 at 2.97 and 3 at 3.30 Å)", "Zn": "3 Ir at 2.61 Å, 3 Ge at 2.74 Å and 4 Ca (1 at 3.10 and 3 at 3.21 Å)", "Ge": "3 Ir at 2.47 Å, 3 Zn at 2.74 Å and 3 Ca at 3.09 Å"}, "lowest_mixture_of_other_formulas": [{"formula": "Ca3Ir4Ge4", "space_group": "I-43m", "share_of_atoms": 0.485, "formation_energy_eV_per_atom": -0.747, "structure_is_from": "the Materials Project"}, {"formula": "Ca2Ir3Zn14", "space_group": "R-3m", "share_of_atoms": 0.279, "formation_energy_eV_per_atom": -0.333, "structure_is_from": "our own calculations"}, {"formula": "CaZnGe", "space_group": "P6_3/mmc", "share_of_atoms": 0.132, "formation_energy_eV_per_atom": -0.624, "structure_is_from": "the Materials Project"}, {"formula": "Ca3Ir2Ge2", "space_group": "Pbcm", "share_of_atoms": 0.103, "formation_energy_eV_per_atom": -0.767, "structure_is_from": "Alexandria"}], "energy_above_that_mixture_meV_per_atom": 114}, "structure": {"cell": {"a": 4.248, "c": 15.502}, "sites": [["Ca", "3a", 0, 0, 0], ["Ir", "3a", 0, 0, 0.1913], ["Zn", "3a", 0, 0, 0.8001], ["Ge", "3a", 0, 0, 0.5453]], "relaxed_in": "r²SCAN", "before_relaxation": {"source": "a calculated one from the Alexandria database", "space_group": "R3m", "cell": {"a": 4.276, "c": 15.598}, "sites": [["Ca", "3a", 0, 0, 0], ["Ir", "3a", 0, 0, 0.1918], ["Zn", "3a", 0, 0, 0.7961], ["Ge", "3a", 0, 0, 0.5486]]}}, "notes_on_the_results": {"notes": ["No lower state came from starting with parallel or opposed spins."]}, "run_times": {"relaxation_and_ground_state": ["The learned potential PET-MAD, first guess at the structure, which DFT may not use (4 atoms): 17 s on 4 vCPUs (AMD EPYC).", "r²SCAN single point, 7 runs: from 4 s (4 atoms, 500 k-points, light settings) to 27 s (4 atoms, 128 k-points, spin-polarised) on 4 vCPUs, summing to 97 s.", "r²SCAN single point, 2 runs (8 atoms, spin-polarised, light settings): 7 s (250 k-points) and 12 s (392 k-points) on 16 vCPUs.", "r²SCAN relaxation (4 atoms, 675 k-points, 6 steps): 51 s on 4 vCPUs (Intel Xeon).", "r²SCAN relaxation (4 atoms, 2,560 k-points, 6 steps): 14 s on 16 vCPUs (AMD EPYC).", "r²SCAN single point with band energies (4 atoms, 675 k-points, bands at 264 k-points): 61 s on 4 vCPUs (Intel Xeon).", "r²SCAN single point with density of states (4 atoms, 1,960 k-points): 16 s on 4 vCPUs (AMD EPYC).", "r²SCAN+SOC single point with density of states (4 atoms, 1,960 k-points): 24 s on 16 vCPUs (Intel Xeon).", "Together these used 31 vCPU-minutes."]}}